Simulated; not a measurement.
{"formula": "RbCaBr3", "space_group": "Pnma", "property": "electronic permittivity and Born charges", "method": {"name": "HSE06 perturbation theory, with the ions held, on the structure from r²SCAN+rVV10", "program": "dft", "known_error": "In our tests of HSE06 on 19 crystals without moments, the electronic permittivity was typically 2% from the measured one, and at worst 35% too low."}, "notes": ["The indices and the reflectance, at normal incidence, hold well below the gap and above the vibrations, and the polarisability is by Clausius and Mossotti's relation. A single permittivity is a mean over directions, and the single index and the reflectance follow from the mean electronic permittivity. The principal indices are listed lowest first, and the birefringence is their spread.", "Tensors have x along a and y in the plane of a and b, and a Born tensor is that of the atom at its site's listed position, with a row for each direction of the field. An element's sites are numbered in the structure's order.", "The structure's stability wasn't tested in HSE06.", "The remaining notes are on the crystal's structure and ground state.", "The gap of a halide in r²SCAN+rVV10 is typically 25 to 35% too narrow, by our tests."], "caution": "Some of these results are doubtful; see the notes after them.", "values": {"electronic_permittivity": 2.82, "refractive_index": 1.68, "principal_refractive_indices": [1.675, 1.68, 1.68], "birefringence": 0.006, "reflectance_below_the_gap": 0.064, "electronic_polarisability_Å3_per_formula_unit": 15.4, "electronic_permittivity_tensor": [[2.82, 0, 0], [0, 2.82, 0], [0, 0, 2.8]], "born_charges_e": [{"site": "Rb", "mean": 1.23, "tensor": [[1.21, 0, 0.05], [0, 1.25, 0], [0.04, 0, 1.22]]}, {"site": "Ca", "mean": 2.37, "tensor": [[2.41, -0.02, -0.08], [-0.01, 2.39, -0.08], [0.09, 0.12, 2.32]]}, {"site": "Br1", "mean": -1.2, "tensor": [[-0.82, 0, -0.06], [0, -1.85, 0], [-0.03, 0, -0.92]]}, {"site": "Br2", "mean": -1.2, "tensor": [[-1.4, 0.03, 0.46], [0.03, -0.9, -0.03], [0.46, -0.04, -1.31]]}]}, "structure": {"cell": {"a": 8.028, "b": 11.119, "c": 7.648}, "sites": [["Rb", "4c", 0.0708, 0.25, 0.477], ["Ca", "4a", 0, 0, 0], ["Br", "4c", 0.4865, 0.25, 0.5843], ["Br", "8d", 0.1984, 0.5424, 0.6938]], "relaxed_in": "r²SCAN+rVV10", "starting_structure": "a calculated one from the Materials Cloud three-dimensional crystals database, as copied in the data set Massive Atomic Diversity"}, "ground_state": {"method": "r²SCAN+rVV10", "program": "dft", "energy_above_hull_meV_per_atom": 6, "magnetic_order": "none"}, "notes_on_the_results": {"notes": ["Those differ slightly, which adds to the error of any difference between the runs, and can by itself fail a check.", "The field's k-mesh was a little too coarse. So HSE06's response is corrected by two thirds of the change that r²SCAN shows from that mesh to a converged one, since HSE06's electronic permittivity changed by about that share in our tests. Uncorrected, the mean electronic permittivity is 2.80.", "The remaining notes are on the crystal's structure and ground state.", "The crystal lies 6 meV per atom above another structure of this formula, one built by analogy with a form of KCaBr₃, in space group Cmcm."]}, "run_times": {"this_property": ["HSE06 single point (20 atoms, 4 k-points): 17 s on 16 vCPUs (AMD EPYC).", "HSE06 DFPT permittivity and Born charges with their ground state (20 atoms, 4 k-points): 21 min on 16 vCPUs (AMD EPYC).", "r²SCAN DFPT permittivity and Born charges with their ground state (20 atoms, 4 k-points): 3.1 min on 4 vCPUs (AMD EPYC).", "r²SCAN DFPT permittivity and Born charges with their ground state (20 atoms, 18 k-points, further k-points of its own for the field's response): 18 s on 16 vCPUs (AMD EPYC).", "Together these used 5.9 vCPU-hours."]}}